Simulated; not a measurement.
{"formula": "K2ZnTe2", "space_group": "Ibam", "property": "spin–orbit splittings at the band edges", "method": {"name": "r²SCAN with spin–orbit coupling", "program": "dft", "known_error": "In our tests on 11 semiconductors with no atom heavier than tellurium, r²SCAN's split-off energies were typically 5% under the measured ones (in Carrier and Wei, arXiv:cond-mat/0403409), while its gaps are usually too narrow, and its spin splittings have had only one test against measurement (Sakano et al., arXiv:1205.3005)."}, "notes": ["The bands, and so the gap, were made self-consistent with spin–orbit coupling, with no atom moved.", "The crystal has an inversion, which with time reversal keeps every level twofold, so no band's spins are split.", "Coordinates of k are in the reciprocal axes of the conventional cell.", "The remaining notes are on the crystal's structure and ground state.", "The gap in r²SCAN+rVV10 is typically 20 to 30% too narrow, by our tests.", "With spin–orbit coupling a gap in r²SCAN+rVV10 is usually too narrow, so it needn't be nearer the real one than the gap without."], "caution": "Some of these results are doubtful; see the notes after them.", "structure": {"cell": {"a": 7.217, "b": 13.979, "c": 6.883}, "sites": [["K", "8j", 0.1841, 0.359, 0], ["Zn", "4a", 0, 0, 0.25], ["Te", "8j", 0.1959, 0.1076, 0]], "relaxed_in": "r²SCAN+rVV10", "starting_structure": "a calculated one from the Materials Project"}, "values": {"r²SCAN_gap_without_the_coupling_eV": 2.37, "r²SCAN_gap_with_the_coupling_eV": 2.14, "valence_top_at": "Γ", "conduction_bottom_at": "zone-boundary point k = (0, 1, 0)", "valence_spin_splitting_meV": 0, "valence_spin_splitting_coefficient_α_eV_Å": 0, "conduction_spin_splitting_meV": 0, "conduction_spin_splitting_coefficient_α_eV_Å": 0}, "measured": ["Measured: band gap 3.0 eV (powder, optical)."], "ground_state": {"method": "r²SCAN+rVV10", "program": "dft", "energy_above_hull_meV_per_atom": 0, "magnetic_order": "none"}, "notes_on_the_results": {"notes": ["Without the coupling, the valence edge at Γ has three levels within 99 meV. With it, the second pair of levels there lies 49 meV lower than the first, and the third 572 meV lower. The closest fit to one threefold level has a split-off energy of 542 meV. That doesn't count as a value, since without the coupling another level lies only 271 meV beyond them, and may be among those pairs.", "Without the coupling, the conduction edge isn't a threefold level that lies clear of the other bands, so it gets no split-off energy."]}, "run_times": {"this_property": ["r²SCAN single point, 2 runs (10 atoms): 7 s (32 k-points) and 10 s (135 k-points) on 4 vCPUs (AMD EPYC).", "r²SCAN single point with band energies, 2 runs (10 atoms, 32 k-points): 11 s (bands at 16 k-points) and 20 s (bands at 61 k-points) on 4 vCPUs (AMD EPYC).", "r²SCAN+SOC single point with band energies (10 atoms, 32 k-points, with a search for the band edges over many further k-points): 13 s on 16 vCPUs (AMD EPYC).", "Together these used 6.7 vCPU-minutes."]}}